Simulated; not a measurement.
{"step": "CH3CH(CH3)OH* → CH3CH(CH3)O* + H*", "covered_by": "CH3*, 6 in the cell, or 5.9 a nm²", "face": "Ru(0001)", "about": "Part of a network of reactions for the thermal atomic layer deposition of Ru on itself. The slab was cut from the crystal at rev-vdW-DF2's lattice (a = 2.711, c = 4.276 Å), and is 6.4 Å thick, with its lowest 50% of atoms held. In rev-vdW-DF2's tests of this slab with Cl, CO and an adatom, a finer k-mesh than the energies' moved an energy of adsorption by up to 0.01 eV (0.5%), a wider cell (where the site was the same) by 0.01 eV (0.6%), and more held layers by 0.07 eV (3.3%), where the percentages are of those energies' mean size.", "method": "Plane-wave PAW DFT in our DFT code. rev-vdW-DF2 made the structures and vibrations, from starts that learned potentials proposed, and r²SCAN+rVV10, optB88-vdW and RPBE are single points on those structures. optB88-vdW is close kin to rev-vdW-DF2, so their agreement shows little. RPBE has no dispersion, so it binds large fragments too weakly, to the slab and to each other. A star marks what is adsorbed. Energies are electronic, with no zero-point energy unless they say so. PET-MAD ran with D3 dispersion. The slab is Ru64, with its lowest 32 atoms held, in a cell of 1.02 nm² by 25 Å, with a dipole correction. Its k-mesh is 2×2 shifted for structures and 3×3 shifted for energies, which are extrapolated from a Gaussian smearing of 0.2 eV. Each energy had a search for lower electronic states. rev-vdW-DF2's also tested for a magnet, and the other methods have spin only where it found one. In a bond or a structure the slab's atoms are marked (s) and the layer's (l), and z is from the slab's highest atom under the layer alone. Atoms count as bonded within 1.22 times the sum of their covalent radii plus 0.1 Å, and hollows of different stacking aren't told apart. Wavenumbers are with the slab held still, so by the reduced mass the stretch of a bond to one of its atoms is too low, by up to about half where that atom is much the lighter. The layer is held still too, so the stretch of a heavy atom's bond to one of its light atoms can be several times too low. The layer's copies are spectators, and whatever the equation names is added to them. Every structure has that same count, which stay whole on the slab but are arranged anew, and its energy is taken against the layer alone, as its own search arranged it, which needn't be the lowest way. What is added can squeeze the spectators into the rest of a small cell, which can cost more than on a wide face at this coverage. Only a metal atom that is added, bare or in a complex, may bond to spectators, and not if one of its ligands is their like. Any other bond to one counts as another species, and so as another step. Whether such a layer would form, or last at a process's temperature, isn't tested here. Each reactant and product is at its lowest found, in a cell of its own with the whole layer.", "the_layer_alone_in_rev-vdW-DF2": {"copies_by_their_bonds": {"C to 3 Ru": 4, "C to 2 Ru": 2}}, "search": "The learned potential PET-MAD began 18 scans and 40 guesses with the bonds half made, tried tops in 64 further arrangements of the spectators, and refined the lowest. DFT tried 3 of its lowest paths, and a lower one may exist. Moves between sites, of the spectators too, are taken to be faster than the step.", "known_errors": ["Against 15 barriers of small molecules on Ru, Rh, Ir and NiAl, derived from measurements (three are those of functionals that match molecular beams, one of them RPBE), the mean absolute error was 0.41 eV (46% of the mean size) in rev-vdW-DF2, 0.50 (55%) in r²SCAN+rVV10, 0.35 (39%) in optB88-vdW and 0.16 (18%) in RPBE. On average rev-vdW-DF2 put the 7 from the gas 0.56 eV (77%) too low, the 5 splittings on the surface 0.29 eV (31%) too low and the 3 recombinations 0.28 eV (22%) too high. In rev-vdW-DF2, 29 differences between them of over 0.2 eV (0.87 on average) were 58% off, and 86% had the right sign. So rev-vdW-DF2 missed our pass mark (0.2 eV and 25%, with differences under 50% off and 85% right in sign). RPBE met it. Trends between faces are barely tested. No measured case had a halogen, a precursor or a large ligand, or was on Mo or a silicide.", "That check is of clean faces. Among spectators only two values were checked, water's binding among O on Ru and CO's barrier to burning among O on Rh (with 0.44 of a layer, against the measured 0.5), and the mean absolute error was 0.18 eV (20% of the mean size) in rev-vdW-DF2, 0.33 (37%) in r²SCAN+rVV10, 0.18 (21%) in optB88-vdW and 0.27 (30%) in RPBE. These are too few for a pass.", "A lower arrangement may exist. A fragment that is no step's reactant has seldom had such a start.", "Of 161 random states and tops on covered faces, a search twice as long from another seed found one lower by over 0.1 eV for 29 (18%), by 1.12 eV at most, and only a higher one for 25. It found one for 1 of the 2 that had none.", "In 14 random cases with no spin in the narrower cells, VASP's r²SCAN+rVV10 gave the saddles' heights over their two ends within 0.008 eV of this program's on average (1.0% of their mean size), and 0.04 eV at worst."], "outcome": "The top is a saddle that was converged on DFT's forces, with a negative curvature along its mode. DFT relaxations from its two sides gave the structures before and after it. Those could stop at 0.05 eV/Å, so either may be a shelf and no true minimum.", "top_above_the_reactants_eV": {"covered": {"rev-vdW-DF2": 0.53, "r²SCAN+rVV10": 0.57, "optB88-vdW": 0.57, "RPBE": 0.7, "range": "0.17 eV, 29% of their mean size (0.04 eV without RPBE)"}, "clean": {"rev-vdW-DF2": 0.7, "r²SCAN+rVV10": 0.75, "optB88-vdW": 0.75, "RPBE": 0.87}}, "top_above_the_free_molecule_eV": {"covered": {"rev-vdW-DF2": -0.06, "r²SCAN+rVV10": -0.13, "optB88-vdW": -0.23, "RPBE": 1.07, "range": "1.30 eV, 349% of their mean size (0.17 eV without RPBE)", "signs": "differ, but only by RPBE's"}, "clean": {"rev-vdW-DF2": -0.22, "r²SCAN+rVV10": -0.36, "optB88-vdW": -0.22, "RPBE": 0.84}}, "rise_of_the_top_from_the_clean_face_eV": {"rev-vdW-DF2": 0.15, "r²SCAN+rVV10": 0.23, "optB88-vdW": -0.01, "RPBE": 0.23, "range": "0.24 eV, 155% of their mean size (0.24 eV without RPBE)", "signs": "too near zero to tell"}, "rates": {"about": "By transition-state theory, at kT/h over the highest in free energy of the top and the two sides, with no tunnelling, diffusion or count of equivalent paths. Where two fragments meet, a constant is per site, and is to be multiplied by both coverages. The adsorbate's atoms vibrate harmonically on a rigid slab, with imaginary modes and those under 50 cm⁻¹ raised to that, which understates the entropy of what is loosely bound. They leave out the layer's own vibrations and the entropy of its arrangements. The products apart have no energy here, so no rise to them is counted.", "°C": [200, 300, 400], "forward": {"rev-vdW-DF2_zero_point_change_to_the_top_eV": -0.21, "rev-vdW-DF2_prefactor_over_the_top_at_300_°C_per_s": "2.4e+12", "log10_rate_constant_per_s": {"rev-vdW-DF2": [8.9, 9.6, 10.1], "r²SCAN+rVV10": [8.5, 9.2, 9.7], "optB88-vdW": [8.5, 9.2, 9.7], "RPBE": [7.1, 8.0, 8.7], "range": [1.8, 1.6, 1.4], "range_without_RPBE": [0.4, 0.4, 0.4]}}, "from_the_gas": {"about": "Of an ideal gas that is trapped at every collision, and then either leaves or takes this step, on 15 sites a nm². It assumes a free way to where the path begins, which may be a ready hole in the layer, so the real chance may be orders of magnitude lower.", "collisions_per_site_and_s_at_10_Pa": [10000.0, 9500.0, 8700.0], "log10_chance_per_collision_if_the_way_in_is_free": {"rev-vdW-DF2": [-2.1, -2.4, -2.5], "r²SCAN+rVV10": [-1.4, -1.8, -2.0], "optB88-vdW": [-0.5, -0.9, -1.3], "RPBE": [-14.2, -12.4, -11.1], "range": [13.7, 11.5, 9.8], "range_without_RPBE": [1.6, 1.5, 1.2]}}}, "in_rev-vdW-DF2": {"apart": {"CH3CH(CH3)OH*": "O to 1 Ru", "H*": "H to 3 Ru"}, "along_the_path": {"before": {"eV_against_the_top_on_the_structures_mesh": -0.53, "parting_O11–H12_Å": 0.99, "bonded": "O to 1 Ru"}, "top": {"eV_against_the_top_on_the_structures_mesh": 0.0, "parting_O11–H12_Å": 1.41, "bonded": "O to 1 Ru; H to 2 Ru"}, "after": {"eV_against_the_top_on_the_structures_mesh": -0.93, "parting_O11–H12_Å": 2.92, "bonded": "O to 2 Ru; H to 3 Ru"}}, "at_the_top": {"bonds_to_the_slab_Å": {"O11–Ru(s)": [2.18], "H12–Ru(s)": [1.99, 1.99]}, "own_bonds_Å": {"C1–C5": 1.53, "C5–C7": 1.52, "C5–O11": 1.43}, "bader_charge_e": -0.4, "bader_charges_e": {"C1": 0.02, "C5": 0.51, "C7": 0.01, "O11": -0.99}, "work_function_eV": {"the_layer_alone": 3.84, "with_it": 4.02}, "wavenumbers_cm-1": "1121i 63 73 111 147 168 195 230 276 379 429 504 581 815 894 907 917 991 1088 1119 1145 1278 1320 1332 1353 1407 1420 1432 1443 2840 2880 2936 2968 3001 3006 3008", "to_the_nearest_spectators_Å": ["H6–H(l) 1.99", "H6–H(l) 2.07", "H8–H(l) 2.25"], "structure_Å": "C1 0.00 0.00 4.37; H2 -0.26 -0.66 5.21; H3 -0.87 0.63 4.14; H4 0.83 0.66 4.68; C5 0.42 -0.82 3.15; H6 -0.44 -1.45 2.84; C7 1.60 -1.72 3.44; H8 1.89 -2.27 2.52; H9 1.37 -2.46 4.22; H10 2.47 -1.13 3.76; O11 0.72 0.09 2.09; H12 -0.35 0.34 1.22; Ru(s) 1.02 -0.39 -0.01; Ru(s) -1.74 -0.39 -0.01; H(l) -0.39 -3.32 2.16; H(l) -2.23 -0.66 2.15; H(l) 3.96 -3.15 2.51"}}, "notes": ["In RPBE the reactant lies above the free molecule at this structure, so barriers and rates from that state mean little there."], "doubts": ["The barrier to getting through the layer from the gas has no estimate here, and may be what limits this step."], "run_times": ["a search for a fragment's layers with the learned potential PET-MAD (120 atoms): 2,572 s on 16 vCPUs (AMD EPYC).", "anneals by molecular dynamics, and relaxations with a learned potential, and not DFT (88 atoms): 100 s on one shared H100.", "relaxations with a learned potential, and not DFT (88 atoms): 2 s on one shared H100.", "rev-vdW-DF2 relaxation of a slab in our DFT code, 4 runs (88 atoms): 51 to 123 s each on 16 vCPUs (AMD EPYC).", "rev-vdW-DF2 single point on a slab in our DFT code, with a search for lower electronic states, 4 runs (88 to 100 atoms): 25 to 453 s each on 16 vCPUs (AMD EPYC, Intel Xeon).", "a search for a fragment's poses with the learned potential PET-MAD (76 atoms): 499 s on 16 vCPUs (AMD EPYC).", "a search for a step's saddles with the learned potential PET-MAD, 2 runs (76 to 100 atoms): 383 to 756 s each on 16 vCPUs (AMD EPYC).", "a search for a fragment's poses among spectators with the learned potential PET-MAD (100 atoms): 532 s on 16 vCPUs (AMD EPYC).", "rev-vdW-DF2 search for a saddle and its ends in our DFT code, with the learned potential PET-MAD choosing the steps (100 atoms): 919 s on 16 vCPUs (AMD EPYC).", "r²SCAN+rVV10 single point on a slab in our DFT code, with a search for lower electronic states, 2 runs (88 to 100 atoms): 154 to 163 s each on 16 vCPUs (AMD EPYC).", "optB88-vdW single point on a slab in our DFT code, with a search for lower electronic states, 2 runs (88 to 100 atoms): 70 to 108 s each on 16 vCPUs (AMD EPYC).", "RPBE single point on a slab in our DFT code, with a search for lower electronic states, 2 runs (88 to 100 atoms): 59 to 106 s each on 16 vCPUs (AMD EPYC, Intel Xeon).", "rev-vdW-DF2 force constants of an adsorbate by finite differences in our DFT code, 2 runs (100 atoms): 557 to 692 s each on 16 vCPUs (AMD EPYC)."]}